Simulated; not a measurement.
{"formula": "Cd3BeTe4", "space_group": "P-43m", "property": "point defect", "of": {"defect": "interstitial Cd"}, "method": {"name": "DD-RSH-CAM supercell at one k-point, with the atoms held where r²SCAN+rVV10 left them after a search in PBEsol, and corrected for its size", "program": "VASP 6.6.1, with our DFT code for the band gap and the permittivities, and pydefect 0.10.1 for the correction"}, "notes": ["Charges from +2 to −4 were calculated, in a supercell of 48 atoms whose images lie 10.9 Å apart. There, at one mean-value k-point, away from Γ, VASP relaxed 18 defect structures with PBEsol, and then, with r²SCAN+rVV10, the best at each charge that the defect held. A relaxation stops, often at its first step in the second functional, once it is predicted to gain under 4 meV more in the first or 8 meV in the second, and that gain is counted. One that runs out of steps may have up to 50 meV left. The size correction (after Kumagai and Oba) uses a static permittivity of 10.2.", "Only its likeliest places were calculated, so a lower one may have been missed. Only the nearest neighbours are listed, so longer bonds may be left out.", "The remaining notes are on the crystal's structure and ground state.", "The gap in r²SCAN+rVV10 is typically 20 to 30% too narrow, by our tests.", "With spin–orbit coupling a gap in r²SCAN+rVV10 is usually too narrow, so it needn't be nearer the real one than the gap without."], "structure": {"cell": {"a": 6.294}, "sites": [["Cd", "3c", 0, 0.5, 0.5], ["Be", "1a", 0, 0, 0], ["Te", "4e", 0.2278, 0.2278, 0.2278]], "relaxed_in": "r²SCAN+rVV10", "starting_structure": "a calculated one, made by putting other elements into a structure from the Materials Project or the Crystallography Open Database and relaxing it with the learned potential PET-OMat"}, "values": {"host_band_gap_eV": 2.45, "stable_charges": [2, 0], "further_charges_may_be_stable": true, "transition_levels": [{"charges": "+2/0", "above_valence_band_eV": 1.31, "below_conduction_band_eV": 1.14}]}, "ground_state": {"method": "r²SCAN+rVV10", "program": "our DFT code", "energy_above_hull_meV_per_atom": 30, "magnetic_order": "none"}, "notes_on_the_results": {"notes": ["VASP then ran DD-RSH-CAM on five of the defect's structures and on the perfect cell, with the atoms held. Those are the states that were stable in r²SCAN or might become so, and the hybrid hasn't tested any other charge. The valence-band top is the perfect cell's highest level, moved by r²SCAN's step from its k-point to the true top, and the gap of 2.5 eV is DD-RSH-CAM's by our DFT code. These values leave out spin–orbit coupling, which narrows the ground state's gap by 0.26 eV. DD-RSH-CAM's share of exact exchange falls from 100% at short range to 14% at long range, which is the inverse of the crystal's electronic permittivity, and is half way between at 0.4 Å.", "As the Fermi level rises through the gap, the defect's charge goes from +2 to 0. (+2/0) lies 1.31 eV above the valence-band top and 1.14 eV below the conduction-band bottom. It takes more than one electron at once, but there the charge +1 lies 0.01 eV higher, so near that a negative U isn't shown. No negative state was found to be stable in the gap (though the crossing (0/−1) lies only 0.26 eV inside the conduction band).", "Counting from the valence-band top, the study from r²SCAN+rVV10's energies, in HSE06's gap of 2.1 eV, has (+2/+1) at 0.97 eV; (+1/0) at 1.03 eV. That puts (+2/+1) 1.13 eV and (+1/0) 1.06 eV below HSE06's conduction-band bottom.", "At a charge of +2, it has 4 Te at 2.80 Å, 2 Be at 3.21 to 3.25 Å and 4 Cd at 3.23 to 3.26 Å. At a charge of 0, it has 6 Cd at 3.07 to 3.15 Å and 4 Te at 3.18 Å."], "on_the_method": {"known_error": "This sort of defect wasn't checked systematically, but donors' levels deeper than 0.1 eV were 0.4 eV from measured ones on average, and anion vacancies' 0.2 eV."}}, "run_times": {"this_property": ["Our DFT code, r²SCAN DFPT permittivity and Born charges with their ground state (8 atoms, 54 k-points, further k-points of its own for the field's response): 75 s on 4 vCPUs (Intel Xeon 6975P-C).", "Our DFT code, RPA@r²SCAN dielectric matrix at one q-point with its ground state (8 atoms, 4 k-points, 1,040 empty bands, 150 eV screening cutoff): 20 s on 16 vCPUs (AMD EPYC).", "Our DFT code, DD-RSH-CAM single point (8 atoms, 54 k-points): 24 s on 16 vCPUs (AMD EPYC).", "Our DFT code, DD-RSH-CAM's screened stand-in single point with band energies (8 atoms, 54 k-points, bands at 2 k-points): 56 s on 16 vCPUs (AMD EPYC).", "Our DFT code, r²SCAN single point, 2 runs (8 atoms): 6 s (54 k-points) and 12 s (256 k-points) on 4 vCPUs (AMD EPYC).", "Our DFT code, r²SCAN single point with band energies, 2 runs (8 atoms, 54 k-points): 6 s (bands at 8 k-points) and 7 s (bands at 19 k-points) on 4 vCPUs (AMD EPYC).", "Our DFT code, HSE06 single point with band energies (8 atoms, 54 k-points, bands at 2 k-points): 37 s on 16 vCPUs (AMD EPYC).", "Our DFT code, r²SCAN single point with band energies (8 atoms, 5×5×5 k-mesh, bands at 4 k-points): 9 s on 4 vCPUs (AMD EPYC).", "Our DFT code, r²SCAN DFPT Γ-point phonons, permittivity and Born charges with their ground state (8 atoms, 54 k-points, 6×6×6 k-mesh for the density and further k-points of its own for the field's response): 1.8 min on 4 vCPUs (AMD EPYC).", "pydefect, finite-size charge corrections, 29 runs: 2 to 4 s each on 4 vCPUs (AMD EPYC), summing to 70 s.", "Its runs, timed or not, include those on the perfect crystal, and the semilocal search for the defect's structures."]}}